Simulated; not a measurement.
{"formula": "V5WRu4", "space_group": "P4/mmm", "property": "magnetic ordering temperature, exchange couplings and magnons", "method": {"name": "r²SCAN linear response, with a classical Monte Carlo", "program": "The DFT code and UppASD 6.0.2"}, "notes": ["The spins are turned slightly, with all the electrons free to relax, and the energy is mapped on E = −Σ J e·e over pairs of unit vectors, so a positive J favours parallel spins.", "The Curie–Weiss temperature is much rougher than an ordering temperature, and can have the wrong sign where couplings compete.", "A coupling's neighbours are the number of such pairs that an atom of its first site has, on average.", "An element's sites are numbered as they come in the structure.", "The values leave out spin–orbit coupling.", "The remaining notes are on the crystal's structure and ground state.", "r²SCAN can give a metal moments that are too large, or that the real one lacks, and can choose the wrong order."], "caution": "Some of these results are doubtful; see the notes after them.", "values": {"curie_temperature_K": 321, "mean_field_temperature_K": 388, "curie_weiss_temperature_K": 387, "model_keeps_the_order": true, "magnon_bandwidth_meV": 538, "mean_spins_with_what_they_induce_μB": {"V1": 0.81, "V2": 0.78}, "chief_couplings": [{"pair": "V1–V2", "distance_Å": 2.99, "neighbours": 2, "J_meV": 16.7}, {"pair": "V1–V2", "distance_Å": 4.24, "neighbours": 8, "J_meV": -2.0}, {"pair": "V1–V2", "distance_Å": 5.2, "neighbours": 8, "J_meV": 3.5}, {"pair": "V1–V1", "distance_Å": 3.01, "neighbours": 4, "J_meV": 13.1}, {"pair": "V1–V1", "distance_Å": 4.25, "neighbours": 4, "J_meV": -2.8}, {"pair": "V2–V2", "distance_Å": 3.01, "neighbours": 4, "J_meV": 14.6}, {"pair": "V2–V2", "distance_Å": 4.25, "neighbours": 4, "J_meV": -1.9}, {"pair": "V2–V2", "distance_Å": 10.02, "neighbours": 4, "J_meV": 0.4}]}, "structure": {"cell": {"a": 3.007, "c": 15.057}, "sites": [["V", "1a", 0, 0, 0], ["V", "2g", 0, 0, 0.1986], ["V", "2g", 0, 0, 0.3991], ["W", "1d", 0.5, 0.5, 0.5], ["Ru", "2h", 0.5, 0.5, 0.0986], ["Ru", "2h", 0.5, 0.5, 0.2976]], "relaxed_in": "r²SCAN", "starting_structure": "a calculated one from the Alexandria database"}, "ground_state": {"method": "r²SCAN", "program": "dft", "energy_above_hull_meV_per_atom": 26, "magnetic_order": "ferromagnetic"}, "notes_on_the_results": {"notes": ["In this calculation it is a metal. The moments on V3 (0.21 μB), W (0.13 μB), Ru1 (0.12 μB) and Ru2 (0.14 μB) count as induced, and not as spins. Induced moments are by Hirshfeld's partitioning.", "All of one atom's couplings add up to: V1 +107, V2 +96.4 meV. The model fades them out between 12 and 24 Å, and each sum is of the faded ones, though the chief couplings are given whole.", "In the model this order is stable against every small turn, so no spiral, canting or other order lies lower.", "Moments this small change their size as they turn, which the model leaves out, so the temperatures may be wrong by a factor of two or more.", "The magnons are from linear spin-wave theory without anisotropy, and the stiffness D of ħω = Dq² is 1220 meV Å². That is an exchange stiffness A of 8.5 pJ/m. But the long waves depend too much on distant couplings for that to be given as a value. The higher magnons would be broadened by the electrons' spin flips. The model holds these small moments at a fixed size, so its magnons may be far off.", "The response is on a k-mesh of 648 points, with a smearing of 0.1 eV.", "A metal's distant couplings converge slowly. In our test on 142 metals of up to 16 atoms, by the force theorem, a k-mesh 1.5 times as fine, with the couplings faded out by 36 Å, changed the mean-field temperature by a median 1%. It changed those stiffnesses and magnon speeds that we would give as values by a median 3%, and one in ten by over 14%, and it reversed the order's stability against small turns in 9 of the metals."]}, "run_times": {"this_property": ["r²SCAN single point (10 atoms, 100 k-points, spin-polarised, light settings): 10 s on 4 vCPUs (AMD EPYC).", "r²SCAN single point with exchange couplings (10 atoms, 648 k-points, spin-polarised): 17 min on 8 vCPUs (Intel Xeon).", "UppASD, classical Heisenberg Monte Carlo temperature scan with the model's ground state and spin waves (3 spins and 1,912 couplings per cell, supercells of some thousands of spins): 6.2 min on 4 vCPUs (AMD EPYC).", "Together these used 2.7 vCPU-hours."]}}